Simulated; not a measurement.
{"formula": "ScTiGa2", "space_group": "P4/mmm", "property": "a calculation that gave no result", "of": {"calculation": "magnetocrystalline anisotropy", "settings": {"functional": "r2SCAN", "self-consistent": false}}, "method": {"name": "magnetocrystalline anisotropy, for the crystal as relaxed in r²SCAN", "program": "dft"}, "notes": ["The remaining notes are on the crystal's structure and ground state.", "r²SCAN can give a metal moments that are too large, or that the real one lacks, and can choose the wrong order."], "structure": {"cell": {"a": 4.094, "c": 4.1}, "sites": [["Sc", "1a", 0, 0, 0], ["Ti", "1c", 0.5, 0.5, 0], ["Ga", "2e", 0, 0.5, 0.5]], "relaxed_in": "r²SCAN", "starting_structure": "a calculated one from the Alexandria database"}, "ground_state": {"method": "r²SCAN", "program": "dft", "energy_above_hull_meV_per_atom": 48, "magnetic_order": "antiferromagnetic"}, "notes_on_the_results": {"notes": ["The anisotropy is not settled, since the spins' response to spin–orbit coupling could not be solved."]}, "run_times": {"this_calculation": ["r²SCAN single point with force-theorem magnetic anisotropy, stopped by an error (8 atoms, 405 k-points, spin-polarised): 28 s on 16 vCPUs (Intel Xeon)."]}}